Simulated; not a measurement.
{"formula": "RbK(NH2)2", "space_group": "Pm", "property": "spin–orbit splittings at the band edges", "method": {"name": "r²SCAN with spin–orbit coupling", "program": "dft", "known_error": "In our tests on 11 semiconductors with no atom heavier than tellurium, r²SCAN's split-off energies were typically 5% under the measured ones (in Carrier and Wei, arXiv:cond-mat/0403409), while its gaps are usually too narrow, and its spin splittings have had only one test against measurement (Sakano et al., arXiv:1205.3005)."}, "notes": ["The bands, and so the gap, were made self-consistent with spin–orbit coupling, with no atom moved.", "Coordinates of k are in the reciprocal axes of the conventional cell.", "The remaining notes are on the crystal's structure and ground state.", "The gap in r²SCAN+rVV10 is typically 20 to 30% too narrow, by our tests."], "values": {"r²SCAN_gap_without_the_coupling_eV": 2.64, "r²SCAN_gap_with_the_coupling_eV": 2.64, "valence_top_at": "zone-boundary point k = (0, 0, 0.5)", "conduction_bottom_at": "Γ", "valence_spin_splitting_meV": 0, "valence_spin_splitting_coefficient_α_eV_Å": "under 0.05", "conduction_spin_splitting_meV": 0, "conduction_spin_splitting_coefficient_α_eV_Å": "under 0.05"}, "structure": {"cell": {"a": 4.665, "b": 3.801, "c": 6.24, "beta": 96.82}, "sites": [["Rb", "1a", 0, 0, 0], ["K", "1b", 0.4323, 0.5, 0.6129], ["N", "1a", 0.9373, 0, 0.5371], ["N", "1b", 0.496, 0.5, 0.0741], ["H", "2c", 0.5328, 0.2924, 0.1785], ["H", "2c", 0.9028, 0.2075, 0.4323]], "relaxed_in": "r²SCAN+rVV10", "starting_structure": "a calculated one from the Open Quantum Materials Database"}, "ground_state": {"method": "r²SCAN+rVV10", "program": "dft", "energy_above_hull_meV_per_atom": 6, "magnetic_order": "none"}, "notes_on_the_results": {"notes": ["Without the coupling, neither edge is a threefold level that lies clear of the other bands, so no split-off energy is given.", "Spins at the valence edge: the band's two branches lie within 1 meV of each other. Near the zone-boundary point k = (0, 0, 0.5) they have no splitting that is linear in k, or one with a coefficient under 0.05 eV Å. The fit gives about 0.029, which is too small to be resolved here.", "Spins at the conduction edge: the band's two branches lie within 1 meV of each other. Near Γ they have no splitting that is linear in k, or one with a coefficient under 0.05 eV Å. The fit gives about 0.006, which is too small to be resolved here."]}, "run_times": {"this_property": ["r²SCAN single point, 2 runs (8 atoms): 11 s (80 k-points) and 22 s (336 k-points) on 4 vCPUs (Intel Xeon).", "r²SCAN single point with band energies, 2 runs (8 atoms, 80 k-points): 7 s (bands at 20 k-points) and 11 s (bands at 165 k-points) on 4 vCPUs (Intel Xeon).", "r²SCAN+SOC single point with band energies (8 atoms, 80 k-points, with a search for the band edges over many further k-points): 10 s on 16 vCPUs (AMD EPYC).", "Together these used 6.1 vCPU-minutes."]}}